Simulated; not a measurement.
{"formula": "C3H9BF3P", "space_group": "P2_1/m", "property": "band gap", "method": {"name": "HSE06, without phonons or spin–orbit coupling, but for the values that name the coupling", "program": "dft", "known_error": "In our tests on crystals of molecules or rare-gas atoms, HSE06's gap was 2 to 4.6 eV narrower than our G₀W₀'s and 3.8 narrower than one measured band gap, though 0.3 above one edge of absorption."}, "notes": ["HSE06's band edges were sought on its k-mesh, at points where the ground state's bands lie at or near their edges, and where its own levels pointed to a narrower gap. So a place that symmetry doesn't fix is usually taken from those bands, and is only rough.", "Coordinates of k are in the reciprocal axes of the conventional cell."], "values": {"band_gap_eV": 7.75, "gap_type": "indirect", "valence_top_at": "zone-boundary point k = (0, 0, 0.5)", "conduction_bottom_at": "zone-boundary point k = (0.5, 0, 0)", "least_direct_gap_eV": 8.22, "least_direct_gap_at": "near k = (0.35, 0, 0.22)", "band_gap_with_spin_orbit_eV": 7.75}, "structure": {"cell": {"a": 5.693, "b": 8.876, "c": 6.605, "beta": 114.44}, "sites": [["C", "2e", 0.2244, 0.25, 0.4212], ["C", "4f", 0.2618, 0.5878, 0.7409], ["H", "2e", 0.2278, 0.25, 0.5875], ["H", "4f", 0.1773, 0.4856, 0.7735], ["H", "4f", 0.2428, 0.5881, 0.5696], ["H", "4f", 0.3239, 0.1501, 0.401], ["H", "4f", 0.4657, 0.5921, 0.8536], ["B", "2e", 0.8937, 0.25, 0.9035], ["P", "2e", 0.898, 0.25, 0.2117], ["F", "2e", 0.1502, 0.25, 0.9278], ["F", "4f", 0.2322, 0.6204, 0.2079]], "relaxed_in": "r²SCAN+rVV10", "starting_structure": "a measured one from the Crystallography Open Database"}, "ground_state": {"method": "r²SCAN+rVV10", "program": "dft", "energy_above_hull_meV_per_atom": 0, "band_gap_eV": 6.66, "magnetic_order": "none"}, "notes_on_the_results": {"notes": ["Spin–orbit coupling doesn't change the gap in r²SCAN on this structure, and so is taken not to change HSE06's.", "The remaining notes are on the crystal's structure and ground state.", "Its volume ends 7% smaller than in the measured structure from which it began. The calculation leaves out thermal and zero-point expansion."]}, "run_times": {"this_property": ["HSE06 single point with band energies (34 atoms, 24 k-points, bands at 5 k-points): 15 s on 16 vCPUs (AMD EPYC).", "r²SCAN single point (34 atoms, 32 k-points): 14 s on 4 vCPUs (AMD EPYC).", "r²SCAN single point (34 atoms, 144 k-points): 9 s on 16 vCPUs (AMD EPYC).", "r²SCAN single point with band energies, 3 runs (34 atoms, 32 k-points): from 5 s (bands at 10 k-points) to 8 s (bands at 80 k-points) on 16 vCPUs (AMD EPYC), summing to 19 s.", "r²SCAN+SOC single point with band energies (34 atoms, 32 k-points, with a search for the band edges over many further k-points): 15 s on 16 vCPUs (AMD EPYC).", "Together these used 16 vCPU-minutes.", "Of these, the runs added for a study of the band edges with spin–orbit coupling (methods run: r²SCAN, r²SCAN+SOC) used 12 vCPU-minutes.", "A calculation may also rest on runs that weren't added for it."]}}